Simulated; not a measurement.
{"formula": "PtScTaO6", "space_group": "P4_2nm", "property": "lattice thermal conductivity", "of": {"temperature_K": 600}, "method": {"name": "the phonons' Boltzmann equation with three-phonon, four-phonon and isotope scattering, and wave-like tunnelling between branches, on forces from r²SCAN", "program": "The DFT code, phono3py 4.13 and FourPhonon 1.3, with our own scripts for the force constants", "known_error": "In our test of r²SCAN near 300 K on 44 crystals that are bonded in three dimensions, it lay typically 13% above single crystals' measured values and 50% above polycrystals', and one in ten was off by a factor of 2."}, "notes": ["The crystal is taken as perfectly ordered, and any mixing of its elements on one kind of site, as in a solid solution, would usually lower the conductivity, and greatly if their masses differ widely.", "The conductivity is a mean over directions, for the perfect lattice as it is at 0 K, whether or not that survives to this temperature.", "The force constants were fitted to the forces in 78 randomly displaced supercells, with Born charges found by perturbation theory with r²SCAN.", "The strongest bonds set the cubic forces' share, which says little of a loosely held atom.", "The carriers' medians are weighted by the heat that each mode carries, and that of the free path needn't be the product of the other two. These medians follow whichever modes still carry the heat, so more scattering can raise them.", "Branches are counted from the lowest at each wavevector.", "The phonons' mesh has 405 wavevectors, and a listed mode's share of the heat is that of all its equivalent wavevectors together. The modes nearest Γ also stand for the longer waves that the mesh misses, so their shares, and those of the lowest frequencies, depend on the mesh.", "Tunnelling between branches is in the conductivity, and is left out of the shares of the heat and of the medians.", "Wavevectors q are in the reciprocal axes of the conventional cell.", "The values leave out spin–orbit coupling.", "The remaining notes are on the crystal's structure and ground state.", "In our tests on compounds of Rh, Ir, Pd, Pt or Au with oxygen or a halogen, the gap in r²SCAN was typically 30 to 50% narrower than HSE06's, which may itself be too wide."], "values": {"conductivity_W_per_m_K": 6.9, "conductivity_by_axis_W_per_m_K": {"a": 6.9, "b": 6.9, "c": 7.0}, "isotopically_pure_conductivity_W_per_m_K": 6.9, "conductivity_in_100_nm_grains_W_per_m_K": 4.6, "conductivity_by_axis_within_one_100_nm_grain_W_per_m_K": {"a": 4.8, "b": 4.8, "c": 4.3}, "frequency_below_which_heat_is_carried_in_100_nm_grains_cm-1": {"50%": 82, "90%": 204}, "percent_of_heat_by_the_lowest_three_branches_in_100_nm_grains": 60, "lattice_thermal_diffusivity_mm2_per_s": 2.1, "isochoric_heat_capacity_MJ_per_m3_K": 3.28, "heat_carriers": {"median_free_path_nm": 41, "median_speed_km_per_s": 3.1, "median_lifetime_ps": 11, "percent_of_heat_capacity_that_carries_half_the_heat": 0.68}, "frequency_below_which_heat_is_carried_cm-1": {"50%": 68, "90%": 171}, "percent_of_heat_by_frequency_cm-1": {"0 to 50": 32, "50 to 75": 28, "75 to 100": 16, "100 to 125": 9, "125 to 150": 4, "150 to 175": 1, "175 to 200": 3, "200 to 225": 1, "225 to 250": 1, "over 250": 5}, "percent_of_heat_by_branch": {"1": 34, "2": 20, "3": 18, "4": 5, "5": 8, "6": 1, "7 to 54": 14}, "modes_that_carry_the_most_heat": [{"branch": 1, "at": "q = (1/9, 0, 0)", "equivalent_wavevectors": 4, "frequency_cm-1": 26, "speed_km_per_s": 3.3, "lifetime_ps": 120, "percent_of_heat": 7.5}, {"branch": 3, "at": "q = (1/9, 0, 1/5)", "equivalent_wavevectors": 8, "frequency_cm-1": 68, "speed_km_per_s": 6.3, "lifetime_ps": 13, "percent_of_heat": 5.2}, {"branch": 3, "at": "q = (0, 0, 1/5)", "equivalent_wavevectors": 2, "frequency_cm-1": 51, "speed_km_per_s": 7.1, "lifetime_ps": 32, "percent_of_heat": 4.2}, {"branch": 1, "at": "q = (1/9, 0, 1/5)", "equivalent_wavevectors": 8, "frequency_cm-1": 33, "speed_km_per_s": 3.0, "lifetime_ps": 37, "percent_of_heat": 3.3}, {"branch": 1, "at": "q = (1/9, 1/9, 1/5)", "equivalent_wavevectors": 8, "frequency_cm-1": 33, "speed_km_per_s": 2.7, "lifetime_ps": 45, "percent_of_heat": 3.0}, {"branch": 2, "at": "q = (1/9, 1/9, 0)", "equivalent_wavevectors": 4, "frequency_cm-1": 37, "speed_km_per_s": 3.1, "lifetime_ps": 59, "percent_of_heat": 2.9}, {"branch": 3, "at": "q = (1/9, 0, 0)", "equivalent_wavevectors": 4, "frequency_cm-1": 44, "speed_km_per_s": 5.5, "lifetime_ps": 16, "percent_of_heat": 2.8}, {"branch": 1, "at": "q = (2/9, 1/9, 0)", "equivalent_wavevectors": 8, "frequency_cm-1": 52, "speed_km_per_s": 5.3, "lifetime_ps": 11, "percent_of_heat": 2.5}], "heat_capacity_weighted_anharmonic_linewidth_percent_of_frequency": 2.7, "cubic_forces_at_classical_thermal_displacements_percent_of_harmonic": 20, "four_phonon_percent_of_heat_carrying_phonons_scattering": 8, "tunnelling_percent_of_conductivity": 8}, "structure": {"cell": {"a": 4.707, "c": 9.396}, "sites": [["Pt", "2a", 0, 0, 0], ["Sc", "2a", 0, 0, 0.3295], ["Ta", "2a", 0, 0, 0.6619], ["O", "4c", 0.1857, 0.1857, 0.8305], ["O", "4c", 0.1994, 0.1994, 0.1618], ["O", "4c", 0.1997, 0.1997, 0.5096]], "relaxed_in": "r²SCAN", "starting_structure": "a calculated one from the Alexandria database"}, "ground_state": {"method": "r²SCAN", "program": "dft", "energy_above_hull_meV_per_atom": 53, "magnetic_order": "none"}, "notes_on_the_results": {"notes": ["The conductivity would be 9% higher without four-phonon scattering, and unchanged in the relaxation-time approximation.", "Our own correction for the longest sound waves, which phono3py's mesh samples poorly, gives 15% of the conductivity.", "The grains' walls are taken to scatter every phonon. The conductivity in grains includes 0.58 W/(m K) of tunnelling, which was calculated again with the walls' scattering added to the modes' widths. The values by axis within one grain include tunnelling.", "Tunnelling isn't calculated again for the mean values without four-phonon scattering and with one isotope of each element, but is held at 0.58 W/(m K).", "By the fitted force constants, the lowest optical mode at Γ is 80 cm⁻¹, moving the atoms mostly perpendicular to c, with 71% of its kinetic energy on Ta, 12% on Pt and 10% on Sc; and the lowest mode of the waves that double the cell, at Z, is 53 cm⁻¹, moving the atoms mostly perpendicular to c, with 44% of its kinetic energy on Ta, 30% on Pt, 14% on O and 11% on Sc. A mode can be low because its atoms are heavy, so these shares needn't show which atom is held most loosely.", "A separate calculation of its harmonic spectrum, by frozen waves, found no imaginary mode at its own wavevectors."]}, "run_times": {"this_property": ["Drawing of randomly displaced supercells: 2 s on 4 vCPUs (Intel Xeon).", "r²SCAN single point, 82 runs: from 10 s (54 atoms, 12 k-points) to 60 s (90 atoms, 3×3×3 k-mesh) on 16 vCPUs (AMD EPYC), summing to 26 min.", "r²SCAN DFPT permittivity and Born charges with their ground state (18 atoms, 64 k-points, further k-points of its own for the field's response): 30 s on 16 vCPUs (AMD EPYC).", "phono3py and FourPhonon, phonon Boltzmann transport with three-phonon scattering and randomly sampled four-phonon processes, after a fit of force constants to given forces (18 atoms, 405 three-phonon q-points): 3.9 min on 16 vCPUs (AMD EPYC).", "Together these used 8.1 vCPU-hours."]}}